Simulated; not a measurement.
{"formula": "Zn4Se3S", "space_group": "R3m", "property": "point defect", "of": {"defect": "S vacancy"}, "method": {"name": "HSE06 supercell at one k-point, with the atoms held where r²SCAN left them after a search in PBEsol, and corrected for its size", "program": "VASP 6.6.1, with our DFT code for the band gap and the permittivities, and pydefect 0.10.1 for the correction", "known_error": "Seven anion vacancies' levels were 0.5 eV from measured ones on average."}, "notes": ["Charges from +2 to −2 were calculated, in a supercell of 56 atoms whose images lie 10.5 Å apart. There, at one mean-value k-point, away from Γ, VASP relaxed 13 defect structures with PBEsol, and then, with r²SCAN, the best at each charge that the defect held. A relaxation stops, often at its first step in the second functional, once it is predicted to gain under 4 meV more in the first or 8 meV in the second, and that gain is counted. One that runs out of steps may have up to 50 meV left. The size correction (after Kumagai and Oba) uses a static permittivity of 9.2 to 9.3 by axis.", "VASP then ran HSE06 on six of the defect's structures and on the perfect cell, with the atoms held. Those are the states that were stable in r²SCAN or might become so, and the hybrid hasn't tested any other charge. The valence-band top is the perfect cell's highest level, moved by r²SCAN's step from its k-point to the true top, and the gap of 2.5 eV is HSE06's by our DFT code.", "Only the nearest neighbours are listed, so longer bonds may be left out.", "The remaining notes are on the crystal's structure and ground state.", "The gap in r²SCAN is typically 20 to 30% too narrow, by our tests."], "caution": "Some of these results are doubtful; see the notes after them.", "structure": {"cell": {"a": 3.957, "c": 38.791}, "sites": [["Zn", "3a", 0, 0, 0], ["Zn", "3a", 0, 0, 0.2482], ["Zn", "3a", 0, 0, 0.4966], ["Zn", "3a", 0, 0, 0.7448], ["Se", "3a", 0, 0, 0.3114], ["Se", "3a", 0, 0, 0.5598], ["Se", "3a", 0, 0, 0.8081], ["S", "3a", 0, 0, 0.0602]], "relaxed_in": "r²SCAN", "starting_structure": "a calculated one from the Alexandria database"}, "values": {"host_band_gap_eV": 2.47, "stable_charges": [2, 0, -2], "transition_levels": [{"charges": "+2/0", "above_valence_band_eV": 1.37, "below_conduction_band_eV": 1.11}, {"charges": "0/-2", "above_valence_band_eV": 2.41, "below_conduction_band_eV": 0.06}]}, "ground_state": {"method": "r²SCAN", "program": "our DFT code", "energy_above_hull_meV_per_atom": 9, "magnetic_order": "none"}, "notes_on_the_results": {"notes": ["As the Fermi level rises through the gap, the defect's charge goes from +2 to 0, then −2. (+2/0) lies 1.37 eV above the valence-band top and 1.11 eV below the conduction-band bottom. It takes more than one electron at once (negative U), and there the charge +1 lies 0.46 eV higher. (0/−2) lies 2.41 eV above the valence-band top and 0.06 eV below the conduction-band bottom. It takes more than one electron at once (negative U), and there the charge −1 lies 0.12 eV higher.", "Counting from the valence-band top, the study from r²SCAN's energies, in the same gap, has (+2/0) at 1.28 eV; (0/−2) at 2.27 eV.", "At a charge of +2, its 4 nearest Zn (at first 2.33 to 2.39 Å away) move about 0.65 Å outwards. At a charge of 0, its 4 nearest Zn (at first 2.33 to 2.39 Å away) move by up to 0.5 Å outwards and 0.6 Å inwards. At a charge of −2, one Zn atom nearby moves 1.0 Å towards the site, and then has 1 Zn at 2.43 Å and 2 Se at 2.60 Å, while 2 other Zn atoms move 0.7 to 0.8 Å.", "That near the conduction-band bottom, and at so high a charge, (0/−2) may not lie in the gap at all, given the error of the correction for the cell's size.", "HSE06 often makes so wide a gap too narrow, by a few tenths of an eV or, in the widest, by over 2 eV, so levels may lie further from one edge or both than is given, and one just inside the true gap may be missed."]}, "run_times": {"this_property": ["Our DFT code, r²SCAN single point (8 atoms, 64 k-points): 6 s on 4 vCPUs (Intel Xeon Platinum 8488C).", "Our DFT code, HSE06 single point (8 atoms, 64 k-points): 29 s on 16 vCPUs (AMD EPYC).", "Our DFT code, r²SCAN single point with band energies (8 atoms, 121 k-points, bands at 4 k-points): 11 s on 4 vCPUs (Intel Xeon Platinum 8488C).", "Our DFT code, r²SCAN DFPT Γ-point phonons, permittivity and Born charges with their ground state (8 atoms, 100 k-points, further k-points of its own for the field's response): 3.2 min on 4 vCPUs (AMD EPYC 7R32).", "pydefect, finite-size charge corrections, 25 runs: 2 to 3 s each on 4 vCPUs, summing to 64 s.", "Its runs, timed or not, include those on the perfect crystal, and the semilocal search for the defect's structures."]}}